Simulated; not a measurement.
{"formula": "BaMgVF7", "space_group": "P2_1/c", "property": "refractive index and optical absorption", "method": {"name": "r²SCAN+U by independent particles, moved to HSE06's gap, without excitons, local fields, phonons or spin–orbit coupling", "program": "dft", "known_error": "We have no test on magnets, and in our tests on 54 other crystals with direct gaps over 1.2 eV, it missed the refractive index measured below the gap by 3% on average."}, "notes": ["The onsets share the error of HSE06's gap. In our tests on 44 magnetic insulators of 3d metals, HSE06 missed the measured gap, mostly an edge of absorption, by 0.7 eV on average, and was usually too wide.", "Coordinates of k are in the reciprocal axes of the conventional cell.", "The remaining notes are on the crystal's structure and ground state.", "In our tests on five chlorides and bromides, the gap in r²SCAN with a U was up to 1.5 eV too narrow. We have tested no fluoride, whose gap may be several eV too narrow.", "r²SCAN+U can choose the wrong magnetic order, or give one to a crystal that really has none."], "caution": "Some of these results are doubtful; see the notes after them.", "structure": {"cell": {"a": 5.581, "b": 9.825, "c": 9.559, "beta": 93.16}, "sites": [["Ba", "4e", 0.2331, 0.1801, 0.0006], ["Mg", "4e", 0.1926, 0.6044, 0.8108], ["V", "4e", 0.3058, 0.613, 0.1876], ["F", "4e", 0.0214, 0.7175, 0.2524], ["F", "4e", 0.1121, 0.5405, 0.6269], ["F", "4e", 0.1303, 0.047, 0.6303], ["F", "4e", 0.241, 0.6907, 0.0015], ["F", "4e", 0.3804, 0.0512, 0.3746], ["F", "4e", 0.3864, 0.5454, 0.3678], ["F", "4e", 0.4704, 0.719, 0.7453]], "relaxed_in": "r²SCAN+U (U = 1 eV on V)", "starting_structure": "a calculated one from the Materials Project"}, "values": {"refractive_index_at_long_wavelengths": 1.51, "electronic_permittivity": 2.29, "refractive_index_at_589_nm": 1.52, "refractive_index_at_589_nm_by_polarisation": {"at 25° from a": 1.5, "along b": 1.53, "at 28° from c": 1.54}, "birefringence_at_long_wavelengths": 0.031, "birefringence_at_589_nm": 0.033, "abbe_number": 83, "onset_of_direct_absorption_at_1_per_μm_eV": 6.48, "onset_above_band_gap_eV": 2.82, "onset_of_direct_absorption_at_10_per_μm_eV": 7.68, "direct_absorption_at_589_nm_per_μm": 0, "efficiency_of_an_ideal_solar_cell_0.5_μm_thick_by_direct_absorption_percent": 0.1}, "ground_state": {"method": "r²SCAN+U", "program": "dft", "energy_above_hull_meV_per_atom": 8, "magnetic_order": "ferromagnetic", "kind_of_order_is_decided_in_this_method": false}, "notes_on_the_results": {"notes": ["Every transition is moved up by 1.84 eV, which makes the least direct gap 3.67 eV, as in HSE06. That is also its band gap, to within 0.02 eV.", "The transition across r²SCAN+U's least direct gap, at the zone-boundary point k = (0.5, 0, 0), is forbidden or nearly so: its Kane energy 2|p|²/m is under 0.01 eV. No transition at that point up to 3.0 eV higher has a mean Kane energy of 1 eV.", "Direct absorption that is under 1 per μm, but can still matter in a thick piece, begins at the least direct gap of 3.67 eV.", "Some polarisation reaches 1 per μm at 6.46 eV, and each has done so by 6.95 eV. But they don't all reach it at once until 7.40 eV.", "Up to 11 eV, the mean ε₂, smoothed by 0.1 eV, has a peak of 0.53 at 7.8 eV.", "The shift exceeds the gap that it corrects, so the strength of the absorption near the edge is uncertain. Where that absorption is strong, the index is uncertain too, even at long wavelengths. In a magnet one shift for all transitions is crude, and those within an ion's own shell, which colour many such crystals, are missing.", "The remaining notes are on the crystal's structure and ground state.", "The magnetic order is undecided, since the lowest states are too close to rank with confidence."]}, "run_times": {"this_property": ["HSE06 single point with band energies (40 atoms, 16 k-points, bands at 4 k-points, spin-polarised): 1.8 min on 32 vCPUs (AMD EPYC).", "r²SCAN+U single point with independent-particle optics (40 atoms, 84 k-points, 323 bands, k·p interpolation between the k-points, spin-polarised): 2.7 min on 16 vCPUs (AMD EPYC).", "r²SCAN+U single point with independent-particle optics (40 atoms, 84 k-points, 1 k-point for the optics, 96 empty bands, spin-polarised): 2.8 min on 16 vCPUs (AMD EPYC).", "Together these used 2.4 vCPU-hours."]}}